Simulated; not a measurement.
{"material": "amorphous SiO₂/largely crystalline HfO₂ with an oxide layer of Pa", "family": "dipole layers between amorphous silica and largely crystalline hafnia", "design": {"dopant": "Pa", "codopant": null, "share": 50}, "added_cations_1e14_per_cm2": {"Pa": 7.26}, "method": "Learned potentials made this structure. NEP89 quenched the two films, and PET-MAD relaxed them, and then, with every mass set to 25 u, melted the middle of the stack at 5000 K, held it at 3200 K for 4.5 ps, cooled it to 1400 K in 9 ps and then to 100 K, and relaxed it. r²SCAN at 500 eV (PAW, Γ point, dipole correction) then relaxed it for up to 12 steps, towards 0.12 eV/Å. Atoms tagged 0 stayed where the potentials put them, and those tagged 2 moved as one body. The undoped stacks' and crystalline oxides' values were calculated beforehand in the DFT code, with the same PAW files. A threshold shift is the vacuum step of a blank, which is the same stack with a layer of HfO₂, less this stack's.", "check_against_measurements": "This method missed its check: for six elements, differences between mean shifts were 0.32 V off, where 0.25 was allowed and predicting no change gives 0.44. That supports a large change's direction, and not its size. The other quantities are unchecked. No measured shift was compared for Pa.", "limits": "There is no silicon channel, gate metal or fixed charge, and the layer was put at the interface by hand. The potentials have no explicit long-range electrostatics. PET-MAD's energies favour large dipoles more than r²SCAN's do, so it probably exaggerates differences between layers. The slab's free faces can set its gap. The melt's height is fixed by an assumed volume for each oxide, which the added thickness mostly repeats.", "note": "This is one small glass. Its step scatters from glass to glass by 0.6 to 1.2 V, depending on the layer, so only the mean of many is a prediction. A state's shares are as the DFT code divides it among the atoms, and another division would give other shares.", "zero_of_the_shifts": "The blank only adds HfO₂ to HfO₂, which should shift nothing, yet its vacuum step lies 0.26 ± 0.05 V from that of the stack with no layer, for an unknown cause. So the zero of these shifts is unsure by about that much, and those from the blank were mostly more negative than the measured ones.", "threshold_shift_of_all_cells_V": {"mean": -0.263, "standard_error": 0.056, "cells": 127, "mean_from_the_stack_with_no_layer": 0.001}, "r2SCAN": {"vacuum_step_hafnia_less_silica_eV": -1.345, "slab_gap_eV": 2.931, "highest_filled_state_shares": {"O": 0.95, "Si": 0.0, "Hf": 0.04, "Pa": 0.0}, "lowest_empty_state_shares": {"O": 0.1, "Si": 0.0, "Hf": 0.01, "Pa": 0.89}, "threshold_shift_V": 0.055, "largest_force_left_eV_per_angstrom": 0.12, "dopants": {"Pa": {"effective_coordination_number": 5.32, "oxygen_bond_angstrom": 2.17, "share_of_its_oxygens_on_Si": 0.34, "share_of_its_oxygens_on_Hf": 0.44}}, "Si_O_Si_bridges": 42, "oxygens_on_one_Si": 12, "O_O_bonds": 0}, "structure_from_the_learned_potentials": {"cell_angstrom": [10.5, 10.5, 30.0], "elements": "O Si O Si O O O Si Si Si Si O O O O O O O Si O O O O O O O O Si Si O O O Si Si Si Si O O O O O Si O Si Si O O Si O O O Si Si Si O O Si O O O O O O O O O O Si Si O O Si O O O Hf Hf O O O O Hf Hf O O Hf O O O Hf Hf O Hf O O O O O O Hf Hf Hf O Hf Hf O O O O O O O O O Hf Hf Hf O O O O Hf Hf O O O Hf O O Hf O Hf Hf O Hf O O O O Hf O O O O O O O Pa O O O O O O O O Pa Pa Pa O O O O O O Pa Pa O Pa O O Pa", "tags": "0001110010001000011100110010001011000011000011100001111111001111101111101221112211222212211111211122221112111111111222212222221111212121221222221111111111111111111111111111", "positions_angstrom": [[5.39, 8.342, 5.881], [2.246, 3.444, 5.965], [2.34, 6.485, 7.949], [2.104, 8.727, 11.8], [9.113, 5.26, 10.759], [6.15, 9.488, 12.841], [1.194, 2.421, 5.247], [0.856, 8.887, 6.463], [7.795, 4.584, 10.116], [4.861, 2.137, 6.579], [2.404, 6.354, 6.32], [0.125, 1.775, 7.572], [9.681, 10.17, 10.413], [1.341, 10.381, 6.026], [5.27, 7.155, 8.197], [6.27, 3.005, 6.591], [5.158, 4.375, 8.44], [3.07, 3.557, 9.886], [0.391, 0.686, 10.929], [5.574, 7.03, 12.568], [3.773, 2.955, 5.672], [7.704, 4.504, 8.475], [7.098, 3.017, 14.864], [1.282, 4.863, 11.322], [3.962, 6.274, 5.951], [1.108, 8.76, 8.061], [2.26, 8.01, 10.317], [6.443, 4.4, 7.444], [5.823, 9.786, 6.495], [7.312, 9.922, 5.906], [7.211, 0.506, 10.158], [1.628, 7.661, 5.725], [5.422, 5.582, 11.914], [6.842, 1.873, 10.896], [0.986, 2.712, 8.552], [5.941, 8.342, 9.052], [6.418, 5.698, 6.452], [5.719, 9.681, 8.123], [1.513, 10.213, 11.554], [9.703, 6.537, 15.947], [4.353, 1.982, 8.131], [0.433, 1.247, 6.069], [5.031, 0.62, 6.021], [8.786, 10.09, 6.458], [7.139, 4.215, 15.956], [5.176, 8.499, 10.443], [3.6, 8.869, 12.421], [1.553, 7.498, 8.962], [9.752, 8.802, 6.196], [9.444, 0.815, 5.607], [1.853, 4.984, 5.63], [2.791, 4.244, 11.355], [0.132, 5.166, 10.207], [5.137, 8.512, 12.071], [10.248, 1.636, 12.103], [3.098, 3.124, 12.457], [8.098, 6.985, 15.87], [5.381, 2.48, 10.46], [0.121, 3.906, 9.2], [8.699, 10.322, 8.074], [7.554, 8.478, 9.462], [6.504, 5.364, 10.704], [3.884, 5.453, 11.393], [0.314, 6.584, 9.461], [1.131, 1.624, 9.803], [2.088, 3.343, 7.564], [3.766, 3.19, 15.192], [8.309, 9.952, 9.574], [4.48, 3.128, 9.247], [7.924, 3.036, 10.603], [6.831, 1.749, 12.504], [5.295, 6.881, 6.595], [10.238, 2.22, 15.683], [7.771, 0.622, 24.749], [7.443, 9.372, 22.935], [2.057, 7.598, 19.181], [4.683, 2.401, 20.655], [3.501, 7.698, 20.699], [10.212, 0.627, 24.698], [4.914, 9.378, 22.739], [7.69, 0.369, 16.942], [4.652, 5.932, 20.601], [1.08, 4.122, 23.224], [2.52, 4.12, 24.75], [4.961, 7.626, 24.697], [8.917, 5.872, 24.324], [1.548, 5.717, 15.097], [7.771, 4.122, 24.753], [2.194, 2.372, 22.936], [9.891, 2.298, 20.641], [7.311, 0.546, 19.366], [3.327, 2.514, 19.024], [7.347, 7.673, 19.23], [6.066, 9.372, 19.098], [2.521, 0.621, 24.75], [8.73, 0.598, 20.9], [5.864, 4.024, 16.997], [0.784, 2.364, 19.197], [7.443, 2.373, 22.937], [3.665, 5.871, 24.325], [3.666, 9.37, 24.324], [6.33, 4.123, 23.225], [8.664, 9.494, 18.969], [9.938, 5.904, 20.599], [9.916, 9.353, 20.635], [2.193, 9.372, 22.936], [0.794, 4.183, 21.082], [6.033, 7.654, 21.063], [8.458, 4.071, 16.94], [6.073, 4.121, 21.038], [8.798, 4.035, 20.728], [3.548, 4.146, 20.886], [0.793, 0.623, 21.099], [8.568, 5.878, 19.044], [2.041, 4.199, 19.43], [1.08, 0.622, 23.225], [8.917, 2.372, 24.326], [10.212, 4.127, 24.694], [10.166, 2.379, 22.74], [0.8, 9.426, 19.171], [7.772, 7.622, 24.75], [1.081, 7.622, 23.222], [8.916, 9.372, 24.325], [2.521, 7.62, 24.748], [10.165, 9.381, 22.738], [10.164, 5.881, 22.739], [4.688, 9.378, 20.59], [3.541, 0.647, 20.783], [8.573, 0.482, 14.334], [4.054, 3.039, 17.101], [2.193, 5.87, 22.936], [2.014, 0.66, 19.398], [6.33, 7.622, 23.224], [3.258, 5.855, 19.046], [6.33, 0.621, 23.224], [8.766, 7.648, 20.766], [7.443, 5.871, 22.938], [10.212, 7.627, 24.695], [0.736, 5.87, 19.02], [3.666, 2.371, 24.326], [4.916, 2.378, 22.742], [4.961, 4.126, 24.697], [4.962, 0.623, 24.696], [4.914, 5.88, 22.74], [0.812, 7.582, 21.005], [7.218, 5.704, 15.358], [6.063, 0.618, 21.068], [7.353, 4.137, 19.076], [9.778, 4.234, 14.154], [8.69, 2.072, 18.855], [5.174, 8.865, 15.941], [3.337, 9.456, 18.878], [6.039, 5.956, 19.119], [2.055, 7.904, 17.05], [10.19, 9.388, 15.994], [4.967, 0.72, 14.538], [3.428, 9.875, 16.599], [1.005, 7.836, 15.064], [9.761, 0.519, 17.022], [7.55, 7.582, 17.249], [7.967, 8.139, 14.74], [1.179, 7.931, 12.882], [4.488, 1.146, 17.072], [1.656, 0.581, 17.306], [2.034, 3.939, 17.274], [9.011, 2.355, 13.69], [6.718, 9.852, 14.907], [5.679, 4.432, 13.002], [0.266, 4.457, 16.063], [6.065, 2.313, 19.121], [2.306, 9.462, 14.875], [4.917, 2.546, 13.583]]}, "structure_after_r2SCAN": {"cell_angstrom": [10.5, 10.5, 30.0], "elements": "O Si O Si O O O Si Si Si Si O O O O O O O Si O O O O O O O O Si Si O O O Si Si Si Si O O O O O Si O Si Si O O Si O O O Si Si Si O O Si O O O O O O O O O O Si Si O O Si O O O Hf Hf O O O O Hf Hf O O Hf O O O Hf Hf O Hf O O O O O O Hf Hf Hf O Hf Hf O O O O O O O O O Hf Hf Hf O O O O Hf Hf O O O Hf O O Hf O Hf Hf O Hf O O O O Hf O O O O O O O Pa O O O O O O O O Pa Pa Pa O O O O O O Pa Pa O Pa O O Pa", "tags": "0001110010001000011100110010001011000011000011100001111111001111101111101221112211222212211111211122221112111111111222212222221111212121221222221111111111111111111111111111", "positions_angstrom": [[5.39, 8.342, 5.881], [2.246, 3.444, 5.965], [2.34, 6.485, 7.949], [2.076, 8.688, 11.789], [9.108, 5.278, 10.743], [6.094, 9.49, 12.801], [1.194, 2.421, 5.247], [0.856, 8.887, 6.463], [7.8, 4.592, 10.104], [4.861, 2.137, 6.579], [2.404, 6.354, 6.32], [0.125, 1.775, 7.572], [9.698, 10.137, 10.4], [1.341, 10.381, 6.026], [5.27, 7.155, 8.197], [6.27, 3.005, 6.591], [5.158, 4.375, 8.44], [3.068, 3.563, 9.875], [0.4, 0.662, 10.906], [5.588, 7.01, 12.552], [3.773, 2.955, 5.672], [7.704, 4.504, 8.475], [7.045, 2.979, 14.801], [1.287, 4.928, 11.279], [3.962, 6.274, 5.951], [1.108, 8.76, 8.061], [2.256, 7.985, 10.316], [6.443, 4.4, 7.444], [5.823, 9.786, 6.495], [7.312, 9.922, 5.906], [7.226, 0.512, 10.141], [1.628, 7.661, 5.725], [5.416, 5.571, 11.889], [6.852, 1.88, 10.864], [0.986, 2.712, 8.552], [5.941, 8.342, 9.052], [6.418, 5.698, 6.452], [5.719, 9.681, 8.123], [1.535, 10.201, 11.544], [9.575, 6.475, 15.834], [4.353, 1.982, 8.131], [0.433, 1.247, 6.069], [5.031, 0.62, 6.021], [8.786, 10.09, 6.458], [7.053, 4.175, 15.894], [5.151, 8.491, 10.429], [3.565, 8.768, 12.424], [1.553, 7.498, 8.962], [9.752, 8.802, 6.196], [9.444, 0.815, 5.607], [1.853, 4.984, 5.63], [2.778, 4.291, 11.316], [0.121, 5.19, 10.176], [5.108, 8.475, 12.049], [10.234, 1.598, 12.075], [3.057, 3.185, 12.441], [7.977, 6.943, 15.764], [5.374, 2.482, 10.466], [0.121, 3.906, 9.2], [8.699, 10.322, 8.074], [7.549, 8.473, 9.477], [6.501, 5.35, 10.693], [3.884, 5.481, 11.356], [0.285, 6.601, 9.421], [1.143, 1.617, 9.801], [2.088, 3.343, 7.564], [3.792, 3.165, 15.119], [8.317, 9.938, 9.568], [4.476, 3.13, 9.239], [7.933, 3.04, 10.577], [6.852, 1.756, 12.474], [5.295, 6.881, 6.595], [10.108, 2.203, 15.719], [7.647, 0.623, 24.645], [7.318, 9.373, 22.832], [1.937, 7.591, 19.093], [4.566, 2.401, 20.569], [3.377, 7.693, 20.6], [10.087, 0.628, 24.594], [4.79, 9.379, 22.635], [7.677, 0.371, 16.852], [4.535, 5.932, 20.501], [0.956, 4.123, 23.12], [2.396, 4.122, 24.647], [4.837, 7.627, 24.594], [8.792, 5.873, 24.22], [1.406, 5.718, 15.108], [7.646, 4.123, 24.649], [2.069, 2.373, 22.833], [9.776, 2.297, 20.541], [7.184, 0.557, 19.289], [3.202, 2.49, 18.954], [7.231, 7.654, 19.128], [5.971, 9.374, 19.016], [2.397, 0.622, 24.646], [8.609, 0.595, 20.825], [5.798, 3.982, 16.948], [0.647, 2.336, 19.066], [7.319, 2.374, 22.833], [3.541, 5.872, 24.222], [3.542, 9.371, 24.22], [6.206, 4.124, 23.122], [8.566, 9.524, 18.86], [9.818, 5.896, 20.491], [9.799, 9.357, 20.536], [2.069, 9.373, 22.832], [0.671, 4.166, 20.965], [5.91, 7.648, 20.954], [8.363, 4.091, 16.884], [5.947, 4.113, 20.915], [8.677, 4.035, 20.623], [3.417, 4.146, 20.787], [0.685, 0.63, 20.99], [8.439, 5.87, 18.972], [1.934, 4.191, 19.331], [0.955, 0.623, 23.121], [8.792, 2.373, 24.222], [10.087, 4.128, 24.591], [10.041, 2.38, 22.636], [0.67, 9.445, 19.059], [7.647, 7.623, 24.646], [0.956, 7.623, 23.118], [8.792, 9.373, 24.221], [2.396, 7.621, 24.645], [10.04, 9.382, 22.635], [10.04, 5.882, 22.635], [4.579, 9.367, 20.497], [3.43, 0.638, 20.708], [8.549, 0.418, 14.275], [3.975, 3.0, 17.034], [2.069, 5.871, 22.832], [1.928, 0.668, 19.323], [6.206, 7.623, 23.121], [3.139, 5.853, 18.948], [6.206, 0.622, 23.12], [8.65, 7.66, 20.652], [7.319, 5.872, 22.834], [10.088, 7.628, 24.591], [0.614, 5.845, 18.896], [3.542, 2.372, 24.222], [4.791, 2.379, 22.638], [4.836, 4.127, 24.593], [4.837, 0.624, 24.593], [4.79, 5.882, 22.637], [0.69, 7.574, 20.882], [7.088, 5.659, 15.271], [5.941, 0.62, 20.97], [7.235, 4.123, 18.994], [9.768, 4.122, 14.103], [8.541, 2.096, 18.8], [5.114, 8.902, 15.847], [3.226, 9.445, 18.793], [5.922, 5.944, 19.022], [1.974, 7.911, 16.955], [10.078, 9.302, 15.984], [4.999, 0.756, 14.486], [3.323, 9.803, 16.534], [0.862, 7.808, 14.995], [9.73, 0.447, 17.053], [7.448, 7.554, 17.143], [7.844, 8.094, 14.635], [1.106, 7.891, 12.83], [4.317, 1.094, 16.996], [1.572, 0.525, 17.214], [1.968, 3.889, 17.167], [8.956, 2.272, 13.644], [6.677, 9.848, 14.845], [5.635, 4.395, 12.962], [0.161, 4.403, 16.023], [5.918, 2.304, 19.02], [2.187, 9.382, 14.819], [4.862, 2.522, 13.479]]}, "run_times": ["melt and quench of 2 cells with the learned potential PET-MAD, 64 runs (172 atoms): 2,159 to 5,336 s each on 4 vCPUs (AMD EPYC, Intel Xeon).", "r²SCAN relaxation, 128 runs (172 atoms): 265 to 5,356 s each on 16 vCPUs (AMD EPYC, Intel Xeon).", "HSE06 single point, 4 runs (172 atoms): 489 to 1,378 s each on 16 vCPUs (AMD EPYC, Intel Xeon)."]}